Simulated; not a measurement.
{"formula": "Ti2MoSn", "space_group": "Cmcm", "property": "electric field gradients and quadrupole couplings", "method": {"name": "r²SCAN", "program": "our DFT code", "known_error": "In our tests on 74 crystals, 83 quadrupole couplings of various elements lay typically 10% from the measured ones, and within 25% four times in five, though small ones can be far off."}, "notes": ["The gradients are for atoms at rest. Vzz is the tensor's principal value of largest size. A coupling is the size of eQVzz/h, for the isotope's tabulated quadrupole moment Q (Stone, IAEA, INDC(NDS)-0833, 2021).", "Spin–orbit coupling is left out, which can move the gradients at and beside Sn. In our tests it moved some heavy elements' by next to nothing, and Bi's in Bi₂Se₃ by over half."], "caution": "Some of these results are doubtful; see the notes after them.", "values": {"sites": {"Ti": {"Vzz_1e21_V_per_m2": -3.16, "asymmetry": 0.84, "Vzz_axis": "at 22° to its shortest bond (to Mo)", "isotope": "49Ti", "quadrupole_coupling_size_MHz": 18.9, "highest_NQR_line_MHz": 3.74}, "Mo": {"Vzz_1e21_V_per_m2": 4.64, "asymmetry": 0.33, "isotope": "95Mo", "quadrupole_coupling_size_MHz": 2.47, "highest_NQR_line_MHz": 0.726}, "Sn": {"Vzz_1e21_V_per_m2": -1.78, "asymmetry": 0.64}}}, "structure": {"cell": {"a": 6.262, "b": 9.515, "c": 4.601}, "sites": [["Ti", "8g", 0.2408, 0.1065, 0.25], ["Mo", "4c", 0, 0.8702, 0.25], ["Sn", "4c", 0, 0.3497, 0.25]], "relaxed_in": "r²SCAN", "starting_structure": "a guess, made by putting other elements into another crystal's structure, and relaxing or resizing it with learned potentials"}, "ground_state": {"method": "r²SCAN", "program": "our DFT code", "energy_above_hull_meV_per_atom": 0, "magnetic_order": "none"}, "notes_on_the_results": {"notes": ["At Mo and Sn, a coarser mesh of k-points may change the gradient by up to a quarter, or by 0.04 × 10²¹ V/m² where it is small.", "Where the asymmetry is near 1, Vzz's sign and axis say little.", "The remaining notes are on the crystal's structure and ground state.", "An estimate puts this formula's other structure higher. It rests on a stored DFT result in ABINIT's r²SCAN, shifted by a fit to the scale of our DFT code's r²SCAN. Only the shift depends on a structure that a learned potential relaxed."]}, "run_times": {"this_property": ["Our DFT code, r²SCAN single point with electric field gradients, 2 runs (8 atoms): 10 s (1,408 k-points) and 21 s (2,808 k-points) on 16 vCPUs (AMD EPYC)."]}}